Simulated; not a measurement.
{"property": "core-level binding energies and their shifts (XPS)", "surface": "bare Co(0001)", "species": "What this step leaves on the surface.", "step": "Ligand's decomposition on a metal, on bare Co(0001): first NMe₂ is adsorbed alone; and in this step it breaks at its N–C bond", "equation": "NMe₂* → NMe* + CH₃*", "notation": "A star marks what is bound to the surface.", "molecules": ["HNMe₂, dimethylamine"], "structure_from": "r²SCAN+rVV10 in our DFT code relaxed it, after a search with a learned potential. In that functional the step's energy is -0.72 eV, where a negative one is downhill. That doesn't show that the step occurs, and the product may have lower forms.", "series": ["Core levels after a step on several surfaces: first NMe₂ is adsorbed alone; and in this step it breaks at its N–C bond, changing the surface"], "slab": "The slab was cut from the bulk crystal, with 4 atomic layers. The lowest 2 are held at the bulk's places. Here its cell has 64 Co, 2 C, N and 6 H in all, on 0.84 nm², which makes 1.19 of the added species per nm².", "definition": "A binding energy is the energy that takes one electron out of that atom's core shell, with the other electrons relaxed and the nuclei held, as in the main line of an X-ray photoelectron spectrum (XPS). It counts from the Fermi level. For a shift from a gas, the clean face's work function is added. A shift is this line less the other, so that a positive one is a higher binding energy. Its initial-state part is the change in the depth of the shell's Kohn–Sham level without a hole, and its final-state part is the rest, which is negative where the hole is better screened. Satellites, multiplets and vibrations are left out.", "method": "Plane-wave PAW DFT in VASP 6.6.1, in r²SCAN, RPBE and PBEsol, all on that one structure, with a cutoff of 450 eV, real-space projectors, Gaussian smearing of 0.15 eV, a shifted 3×3 mesh, and the Coulomb kernel cut off across the vacuum. The PAW files are Co, C, N_GW and H. Each energy is the difference of two self-consistent total energies, with and without the hole (ΔSCF). The hole is spherical and has no spin, and the rest of the core is frozen. The runs are spin-polarised, with a free moment. The electron goes to the Fermi level. Our own classical correction, for a charge and its mirror image with the calculated dipole, takes out the repulsion of the hole's periodic images. Charges are Bader's, from critic2, and count the hole's own. They're only a rough guide to a shift, since a hole makes its atom's basin swell, and the border between two atoms of one element moves easily. So a species' gain of Bader electrons overstates what the hole draws from the slab, most of all where its atom is bonded to the surface. A bond here is a distance within about 0.4 Å of the sum of two covalent radii.", "scale": "The calculation gives only differences, so each functional is made to match one measured line of each element, which no shift depends on: N 1s at 405.52 eV in NH3 gas (as given by Jana and Herbert, 2023); C 1s at 290.84 eV in CH4 gas (as given by Wang and Chong, 2025); Co 2p3/2 at 778.06 eV from the Fermi level in CoTe₂ (as given by Shelke et al., 2025).", "known_errors": "Our lab check was on faces of metals, clean and with atoms or small molecules. r²SCAN missed 19 measured shifts of the substrate's own top atoms by 0.07 eV on average, or 20% of their mean size (RPBE by 0.06 eV and PBEsol by 0.06 eV), and by 0.1 at most, and had the right sign in 15 of the 15 of 0.2 eV or more. It missed 34 binding energies by 0.20 eV on average, or 0.05% (RPBE by 0.26 eV and PBEsol by 0.27 eV), and by 0.7 at most. In a change of those from one species or surface to another it missed by 0.29 eV, or 23% of the changes' mean size. That met our own marks. It had no case like this one, with such a species on this sort of substrate, so these values' errors may be larger. The scale of Co is set in a metallic crystal, and carries over to other materials less well. On such scales r²SCAN's binding energies of gases were off from measurements by -0.1 to +0.1 eV for Sn, -1.2 to -0.3 eV for Ti, -1.1 to -0.3 eV for Cr, +0.3 to +0.4 eV for Fe and +0.2 to +0.9 eV for Co (at most 0.3%), and no other element was tested. A distance between such a line and another element's has that error too, and shifts between like compounds should be surer. On the molecules by which we chose the PAW files, r²SCAN's shifts differed on average from those of all-electron PySCF, whose whole core relaxes, by 0.04 eV for N (1%; 8 molecules; 0.02 eV in the final-state part alone), 0.05 eV for C (1%; 10 molecules; 0.03 eV in the final-state part alone) and 0.04 eV for Co (5%; 2 molecules; 0.17 eV in the final-state part alone). In tests on Al, Cu or Ru, a line moved by 0.02 eV on average and 0.07 at most with the holes twice as far apart, at the same coverage (6 holes, in PBEsol); by 0.01 eV on average and 0.02 at most with a finer k-mesh (6 holes, in PBEsol); by 0.04 eV on average and 0.14 at most with a cutoff of 600 eV and exact projectors (6 holes, in r²SCAN). At the top of a tall species the holes' distance moved one by 0.11 eV. No thicker slab of a metal was tested. No shift of a surface species from a free molecule was checked against measurements, and such a one also has the error of the face's vacuum level. The lines are for this coverage, and include the field of the species in the other cells. In three PBEsol tests outside metals, a quarter of the coverage moved a line by 0.14 to 0.37 eV, or 14 to 27% of the species' change to the vacuum level. A line also depends on its structure: bonds 0.02 Å shorter moved one molecule's Hf 4f by 0.22 eV.", "substrate": {"about": "Its own lines are of a hole in a supercell of 36 atoms of the bulk crystal, at the slab's calculated lattice. The scales' crystals have lattices of their own, so even a pure metal's line can differ a little from the one that sets its scale.", "binding_energy_eV": {"Co 2p3/2": {"r²SCAN": 778.42, "RPBE": 778.29, "PBEsol": 778.35}}, "clean_face's_work_function_eV": {"r²SCAN": 5.01, "RPBE": 4.78, "PBEsol": 5.1}, "work_function_with_the_species_in_r²SCAN_eV": 4.2}, "lines": [{"line": "N 1s", "atom": "N1", "which_is": "N in CH3N, bonded to C, and to 3 Co of the surface", "atoms_like_it_with_itself": 1, "bond_lengths_ang": {"C": [1.45], "surface Co": [1.87, 1.88, 1.89]}, "height_over_the_clean_face's_outermost_heavy_atom_ang": 1.3, "binding_energy_eV": {"r²SCAN": 396.9, "RPBE": 397.06, "PBEsol": 397.31}, "shifts": [{"from": "free HNMe2's N bonded to H and 2 C", "eV": {"r²SCAN": -2.94, "RPBE": -3.0, "PBEsol": -2.55}, "initial-state_part_in_r²SCAN_eV": 1.85, "final-state_part_in_r²SCAN_eV": -4.79}], "in_r²SCAN": {"bader_charge_without_and_with_the_hole_e": [-1.15, -1.15], "species'_gain_of_bader_electrons_with_the_hole": 0.88, "moment_without_and_with_the_hole_muB": [0.16, 0.12], "correction_for_the_hole's_images_already_included_eV": 0.0}}, {"line": "C 1s", "atom": "C2", "which_is": "C in CH3, bonded to 3 H, and to 3 Co of the surface", "atoms_like_it_with_itself": 1, "bond_lengths_ang": {"H": [1.11, 1.11, 1.11], "surface Co": [2.15, 2.17, 2.18]}, "height_over_the_clean_face's_outermost_heavy_atom_ang": 1.7, "binding_energy_eV": {"r²SCAN": 283.8, "RPBE": 283.91, "PBEsol": 283.96}, "shifts": [{"from": "free HNMe2's C bonded to 3 H and N", "eV": {"r²SCAN": -2.58, "RPBE": -2.66, "PBEsol": -2.34}, "initial-state_part_in_r²SCAN_eV": 1.14, "final-state_part_in_r²SCAN_eV": -3.72}], "in_r²SCAN": {"bader_charge_without_and_with_the_hole_e": [-0.52, -1.23], "species'_gain_of_bader_electrons_with_the_hole": 0.64, "correction_for_the_hole's_images_already_included_eV": -0.01}}, {"line": "C 1s", "atom": "C3", "which_is": "C in CH3N, bonded to 3 H and N", "atoms_like_it_with_itself": 1, "bond_lengths_ang": {"H": [1.09, 1.09, 1.09], "N": [1.45]}, "height_over_the_clean_face's_outermost_heavy_atom_ang": 2.8, "binding_energy_eV": {"r²SCAN": 285.09, "RPBE": 285.15, "PBEsol": 285.12}, "shifts": [{"from": "free HNMe2's C bonded to 3 H and N", "eV": {"r²SCAN": -1.3, "RPBE": -1.42, "PBEsol": -1.18}, "initial-state_part_in_r²SCAN_eV": 1.28, "final-state_part_in_r²SCAN_eV": -2.58}], "in_r²SCAN": {"bader_charge_without_and_with_the_hole_e": [0.42, -0.74], "species'_gain_of_bader_electrons_with_the_hole": 0.61, "correction_for_the_hole's_images_already_included_eV": -0.09}}, {"line": "Co 2p3/2", "atom": "Co4", "which_is": "surface Co bonded to 9 Co, and to N of the species", "atoms_like_it_with_itself": 3, "bond_lengths_ang": {"Co": "2.42 to 2.50", "species N": [1.89]}, "height_over_the_clean_face's_outermost_heavy_atom_ang": 0.1, "doubt": "The atom has a moment, so its measured line is split by the hole's spin, and this is only about the mean of those parts.", "binding_energy_eV": {"r²SCAN": 778.43, "RPBE": 778.26, "PBEsol": 778.31}, "shifts": [{"from": "the substrate's own line", "eV": {"r²SCAN": 0.02, "RPBE": -0.04, "PBEsol": -0.04}, "initial-state_part_in_r²SCAN_eV": 0.05, "final-state_part_in_r²SCAN_eV": -0.03}], "in_r²SCAN": {"bader_charge_without_and_with_the_hole_e": [0.19, 0.05], "moment_without_and_with_the_hole_muB": [1.8, 0.44], "correction_for_the_hole's_images_already_included_eV": 0.0}}, {"line": "Co 2p3/2", "atom": "Co5", "which_is": "surface Co bonded to 9 Co, and to C of the species", "atoms_like_it_with_itself": 3, "bond_lengths_ang": {"Co": "2.42 to 2.49", "species C": [2.18]}, "height_over_the_clean_face's_outermost_heavy_atom_ang": 0.1, "doubt": "The atom has a moment, so its measured line is split by the hole's spin, and this is only about the mean of those parts.", "binding_energy_eV": {"r²SCAN": 778.37, "RPBE": 778.16, "PBEsol": 778.21}, "shifts": [{"from": "the substrate's own line", "eV": {"r²SCAN": -0.05, "RPBE": -0.13, "PBEsol": -0.14}, "initial-state_part_in_r²SCAN_eV": -0.09, "final-state_part_in_r²SCAN_eV": 0.04}], "in_r²SCAN": {"bader_charge_without_and_with_the_hole_e": [0.11, -0.01], "moment_without_and_with_the_hole_muB": [1.83, 0.5], "correction_for_the_hole's_images_already_included_eV": 0.0}}], "agreement_of_the_functionals": {"shifts_whose_sign_they_agree_on": 3, "shifts_whose_sign_they_disagree_on": 0, "other_shifts_within_0.1_eV_of_zero_in_one_or_more": 2, "their_mean_span": "0.23 eV, or 17% of the shifts' mean size"}, "clean_face's_top_atoms'_binding_energies_in_r²SCAN_eV": ["Co bonded to 9 Co, 0.0 Å deep: 778.28", "Co bonded to 12 Co, 1.9 Å deep: 778.47"], "structure": {"about": "In Å, with z along the outward normal. The atoms with lines are numbered, and the rest of the species and the slab's nearest atoms follow.", "cell_ang": [[9.853, 0.0, 0.0], [-4.927, 8.533, 0.0], [0.0, 0.0, 20.0]], "atoms": ["N1 0.00 0.00 0.00", "C2 3.72 -0.73 0.33", "C3 -0.01 0.03 1.45", "Co4 -1.26 0.72 -1.21", "Co5 3.69 0.72 -1.29", "H -0.95 -0.38 1.83", "H 0.81 -0.57 1.86", "H 0.09 1.05 1.82", "H 3.70 0.30 0.76", "H 4.61 -1.22 0.77", "H 2.85 -1.25 0.77", "Co 0.00 -1.44 -1.20", "Co 1.22 0.75 -1.22", "Co 4.94 -1.42 -1.30", "Co 2.48 -1.44 -1.30", "Co 2.46 1.41 -3.26", "Co -3.67 0.73 -1.38", "Co 4.91 1.42 -3.27", "Co 3.69 -0.71 -3.27", "Co -2.47 2.85 -1.36", "Co 2.46 2.85 -1.37", "Co 4.92 2.85 -1.36", "Co -1.22 -0.70 -3.24", "Co 0.00 1.41 -3.24", "Co -2.48 -1.44 -1.38", "Co -2.46 1.42 -3.28", "Co 0.00 2.88 -1.37", "Co -1.24 4.95 -1.38", "Co 1.23 -0.70 -3.22", "Co 3.70 3.56 -3.28", "Co -3.71 -0.71 -3.28", "Co -1.23 3.56 -3.30", "Co 1.23 -3.55 -1.37", "Co -3.69 -3.55 -1.37"]}, "run_times": ["the ground state of a slab in VASP, in PBEsol and then RPBE and then r²SCAN (73 atoms): 9,208 s on 16 vCPUs (AMD EPYC).", "a core hole of a slab in VASP, in PBEsol and then RPBE and then r²SCAN, 5 runs (73 atoms): 4,498 to 6,725 s each on 16 vCPUs (AMD EPYC, Intel Xeon)."]}